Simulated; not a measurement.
{"formula": "In2O3", "space_group": "Ia-3", "property": "point defect", "of": {"defect": "Fe on In's site", "site": ["In", "8a", 0, 0, 0]}, "method": {"name": "r²SCAN supercell at one k-point, searched from several starting structures in PBEsol, relaxed in VASP, given its energies by single points in our DFT code, corrected for its size, and set against HSE06's band edges, with VASP's changes of energy in a larger supercell of 160 atoms", "program": "VASP 6.6.1 for the supercells' structures, with our DFT code for their energies, our DFT code for the band edges and the permittivity, and pydefect 0.10.1 for the correction", "known_error": "Twenty-nine levels of Ti to Cu, nearly all in tetrahedral semiconductors, were 0.2 eV from measured ones on average, but both in gaps of over 3.5 eV were 0.8 too high; formation energies were 0.5 eV off for Schottky and Frenkel pairs, nearly all in halides, and a like calculation of neutral oxygen vacancies was 0.8 eV off; those tests had no larger supercell. This method failed a later check on 3d metals on a host atom's site, though it would have passed without the cases in Ge. It missed 8 of 35 measured levels, and we allowed at most a fifth. With each missed one put at a band edge, it was off by 19% of the gap on average, and a guess of mid-gap by 23%. That leaves out 10 more, which it hadn't been run for. Of the 19 in hosts other than Ge it missed 1, and was off by 10%, against that guess's 24%. All those tests but the oxygen vacancies' had VASP's energies for the supercells, and not our DFT code's. The cells weren't relaxed again in our DFT code, which would usually change the energies only slightly. A capture's relaxation and emission peak are more sensitive to that."}, "notes": ["Where Fe has a partly filled d or f shell, its levels are less sure, since r²SCAN misplaces such a shell.", "The remaining notes are on the crystal's structure and ground state.", "The gap of an oxide of Zn, Cd, In or tetravalent Sn in r²SCAN is often half the real one."], "caution": "Some of these results are doubtful; see the notes after them.", "structure": {"cell": {"a": 10.158}, "sites": [["In", "8a", 0, 0, 0], ["In", "24d", 0.2839, 0, 0.25], ["O", "48e", 0.0954, 0.1402, 0.6321]], "relaxed_in": "r²SCAN", "starting_structure": "a measured one from the Crystallography Open Database"}, "values": {"host_band_gap_eV": 2.6, "stable_charges": [2, 1, 0], "transition_levels": [{"charges": "+2/+1", "above_valence_band_eV": 1.12, "below_conduction_band_eV": 1.48}, {"charges": "+1/0", "above_valence_band_eV": 1.38, "below_conduction_band_eV": 1.22}], "formation_energy_with_fermi_level_at_valence_band_top_eV": {"+2": -1.9, "+1": -0.78, "0": 0.6, "-1": 4.17}, "formation_energy_with_fermi_level_in_mid_gap_eV": 0.52, "growth_for_these_energies": {"favours_the_defect": "most", "chemical_potentials_from_elements_at_0_K_eV": {"Fe": -2.57, "In": -2.98}, "in_equilibrium_with": ["solid Fe₂O₃ from the Materials Project"]}, "unpaired_electrons": {"+2": 3, "+1": 4, "0": 5}, "capture_of_a_carrier": {"charge_before": 0, "captures": "hole", "zero_phonon_line_eV": 1.38, "relaxation_energy_eV": null, "mean_phonon_energy_meV": null, "huang_rhys_factor": null, "classical_barrier_to_nonradiative_capture_eV": null, "emission_peak_if_radiative_eV": null, "emission_width_at_300_K_eV": null}}, "ground_state": {"method": "r²SCAN", "program": "our DFT code", "energy_above_hull_meV_per_atom": 0, "magnetic_order": "none"}, "notes_on_the_results": {"notes": ["Charges from +3 to −3 were calculated, in a supercell of 80 atoms whose images lie 10.2 Å apart. There, at one mean-value k-point, away from Γ, VASP relaxed 89 defect structures with PBEsol, and then, with r²SCAN, the best at each charge that the defect held. A relaxation stops, often at its first step in the second functional, once it is predicted to gain under 4 meV more in the first or 8 meV in the second, and that gain is counted. One that runs out of steps may have up to 50 meV left. The size correction (after Kumagai and Oba) uses a static permittivity of 10.5. Each of two sites of In had its own search through the charges. The numbers here are for the site In1, on which the defect costs least in r²SCAN, to within 0.05 eV, at a charge of 0.", "Aligned by the mean electrostatic potential, HSE06's valence-band top lies 0.72 eV below r²SCAN's, and its conduction-band bottom 0.21 eV above r²SCAN's, whose gap is 1.66 eV with the supercell's settings. Unless it is said below, a deep level stays put while those edges move, so its depth changes by that edge's shift.", "The formation energies and levels are from single points in our DFT code with r²SCAN, at the same k-point, on the structures that VASP relaxed: the perfect cell's and the defect's at charges of +3, +2, +1, 0, −1 and −3. The elements' energies are our DFT code's too, as the chemical potentials are. The structures, the spins, the orbitals that decide which states count, the changes in the larger supercell and the relaxation that follows a capture are VASP's. So are r²SCAN's own gap and band edges above, and the energy by which the perfect crystal traps a carrier, which therefore compares only roughly with the energies here. Any other structure's energy is VASP's, plus the two codes' difference at the nearest of those charges.", "With r²SCAN, VASP also relaxed the states that are stable or nearly so in a larger supercell, of 160 atoms whose images lie 14.4 Å apart, and corrected them likewise. That changed their energies by −0.10 eV at +2, −0.04 eV at +1 and 0.00 eV at 0. The results include those changes, while the structures, the relaxation that follows a capture and any other state's energy are the first cell's. Counting from the valence-band top, the first cell alone gave (+2/+1) at 1.06 eV; (+1/0) at 1.34 eV.", "At a charge of 0, with five unpaired electrons and 86% of the atoms' spin on one Fe, it has 6 O at 2.07 Å, where In had 6 O at 2.18 Å. At a charge of +1, with four unpaired electrons and 89% of the atoms' spin on one Fe, it has 6 O at 1.87 to 2.06 Å, where In had 6 O at 2.18 Å. At a charge of +2, with three unpaired electrons and 93% of the atoms' spin on one Fe, it has 6 O at 1.91 Å, where In had 6 O at 2.18 Å.", "At a charge of 0 the defect can capture a hole from the valence-band top, which frees 1.38 eV. The energy that the atoms then give to phonons is uncertain, since before they move the captured carrier may lie partly in a band, so it isn't given, and nor is what follows from it. Any error in HSE06's gap passes into these energies. Transitions within Fe's own d or f shells weren't calculated. The hole is taken from its band's edge, though by this method it first traps itself in this crystal, by 0.34 eV, which would lower the zero-phonon line by as much.", "The levels on the other site are only for information, and are from r²SCAN's energies in the first supercell, counted from HSE06's valence-band top. On In2 it costs 0.09 eV less in mid-gap, and has (+2/+1) at 0.85 eV; (+1/0) at 1.40 eV, though that isn't settled. On In2 the levels aren't settled, since at a charge of −1 a run didn't finish or didn't settle. So a lower state on another site may have been missed.", "With the Fermi level at the valence-band top, the formation energy is 0.06 eV at a charge of +3 and 13.28 eV at −3. By these runs those charges are never stable, and in a larger cell the defect may not keep them.", "O₂ is taken as no richer than at 1000 K and 1 bar, and all else is at 0 K. With the Fermi level less than 0.95 eV above the valence-band top its energy is below zero, so it would form until it had pushed the Fermi level back.", "At a charge of −1, where it isn't stable, the last carriers may be the band's own, which only so small a cell holds near the defect. Only the nearest neighbours are listed, so longer bonds may be left out. An element's sites are numbered in the order in which the structure lists them. HSE06 often makes so wide a gap too narrow, by a few tenths of an eV or, in the widest, by over 2 eV, so levels may lie further from one edge or both than is given, and one just inside the true gap may be missed. The edges' error also passes into the formation energies of charged states, and of those with a shallow or localised carrier.", "The functionals r²SCAN and HSE06 agree that this defect can turn positive (a donor level), and that it is stable at a charge of +2, +1 and 0. A level counts here however deep it is, and needn't dope the crystal. Further charges may be stable in HSE06. Of the levels that can be compared, (+2/+1) differs most: r²SCAN and HSE06 put it 43% and 12% of the way up their gaps, and differ by 31% of the gap. These results aren't independent: the hybrid starts from r²SCAN's structures and spins and tries no other charge, and r²SCAN takes HSE06's band edges. The defect wasn't calculated in DD-RSH-CAM. The programs differ too, since r²SCAN's energies are our DFT code's and a hybrid's are VASP's, which can account for part of any disagreement. In r²SCAN, the two programs put this defect's levels up to 0.08 eV apart, or 3.0% of the gap."]}, "run_times": {"this_property": ["Our DFT code, r²SCAN single point, 8 runs: from 7 s (40 atoms, 3×3×3 k-mesh) to 1.7 min (80 atoms, 1 k-point, spin-polarised, charged cell) on 4 vCPUs, summing to 9.2 min.", "Our DFT code, HSE06 single point with band energies (40 atoms, 3×3×3 k-mesh, bands at 4 k-points): 1.7 min on 32 vCPUs (AMD EPYC).", "Our DFT code, r²SCAN single point with band energies (40 atoms, 32 k-points, bands at 4 k-points): 18 s on 4 vCPUs (AMD EPYC).", "Our DFT code, r²SCAN DFPT Γ-point phonons, permittivity and Born charges with their ground state (40 atoms, 3×3×3 k-mesh, further k-points of its own for the field's response): 2.6 min on 16 vCPUs (AMD EPYC).", "pydefect, finite-size charge corrections, 101 runs: 2 to 4 s each on 4 vCPUs, summing to 5.1 min.", "Its runs, timed or not, include those on the perfect crystal, and any on an element, but not those behind its hull of competing phases."]}}